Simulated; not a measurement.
{"formula": "Mn2RhGa", "space_group": "F-43m", "property": "magnetocrystalline anisotropy and orbital moments", "method": {"name": "r²SCAN with spin–orbit coupling, by second variation with a local stand-in for r²SCAN's exchange–correlation kernel in the spins' response", "program": "dft", "known_error": "We haven't tested its orbital moments against measurements."}, "notes": ["In the calculated order, spins are opposed in all of the Mn1–Mn2 pairs at 2.62 Å. An element's sites are numbered as they come in the structure. The real crystal's pattern can be another.", "Orbital moments are means over a site's atoms, within atomic spheres, in second variation, and positive where parallel to the atom's spin.", "The finest k-mesh has 729 points, with 44 empty bands and a smearing of 0.1 eV.", "The remaining notes are on the crystal's structure and ground state.", "r²SCAN can give a metal moments that are too large, or that the real one lacks, and can choose the wrong order.", "r²SCAN's large moments on Mn made several metals' volumes over 5% too large in our tests."], "structure": {"cell": {"a": 6.059}, "sites": [["Mn", "4a", 0, 0, 0], ["Mn", "4c", 0.25, 0.25, 0.25], ["Rh", "4b", 0.5, 0.5, 0.5], ["Ga", "4d", 0.75, 0.75, 0.75]], "relaxed_in": "r²SCAN", "starting_structure": "a calculated one from the Alexandria database"}, "values": {"anisotropy_constant_MJ_per_m3": null, "spin_magnetisation_T": 0.14, "orbital_moments_μB": {"spins along a": {"Mn1": 0.011, "Mn2": 0.011, "Rh": 0.004}}}, "ground_state": {"method": "r²SCAN", "program": "dft", "energy_above_hull_meV_per_atom": 4, "magnetic_order": "ferrimagnetic"}, "notes_on_the_results": {"notes": ["Spin–orbit coupling is added to the collinear state by second variation. In r²SCAN the spin moments within atomic spheres are Mn1 −3.56, Mn2 3.85, Rh 0.19, Ga 0.05 μB.", "The crystal and its order are cubic, so to second order in the coupling no direction is favoured. The fourth-order constant that is left isn't calculated. In a metal it is usually some hundredths of a MJ/m³, but can be much more where an atom has a large orbital moment."]}, "run_times": {"this_property": ["r²SCAN single point with force-theorem magnetic anisotropy (4 atoms, 9×9×9 k-mesh, spin-polarised): 26 s on 4 vCPUs (AMD EPYC)."]}}